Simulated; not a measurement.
{"material": "amorphous Ga₀.₇Al₀.₃O₁.₀₉N₀.₂₇ on GaN", "family": "amorphous insulators on GaN and silicon carbide", "design": {"channel": "GaN", "host": "Ga", "guest": "Al", "share": 0.3, "nitrogen": 0.2}, "what": "one cell of amorphous Ga₀.₇Al₀.₃O₁.₀₉N₀.₂₇", "formula": "Al16Ga37N15O57", "method": "Quenched from the melt with the learned potential PET-MAD, which also gave the vibrations, and relaxed with its cell in r²SCAN (our DFT code). The gap with vibrations is from one snapshot, so its difference from the gap at rest is noisy. A gap is at Γ. It passes over one filled level for every 20 anions, and up to as many empty ones that are spread over fewer than ten atoms. The optical permittivity is from r²SCAN in VASP.", "check_against_measurements": {"summary": "Barriers for holes were compared with 18 photoemission values from three groups, mostly of simple oxides on GaN. A change of insulator within one group's values was 0.63 eV off, against 1.03 eV for predicting no change, but among the metal oxides alone it was hardly better than predicting no change. Barriers for electrons failed the same check (1.6 eV off, no better than no change), and oxynitrides, the interface's own dipole and the other properties are unchecked.", "properties": {"barrier for holes": {"bar": "missed, with an error in a change of 0.63 eV, where 0.5 was allowed and predicting no change gives 1.03", "least_change_taken_as_resolved": "0.65 eV"}}, "failed": {"barrier for electrons": "an error in a change of 1.63 eV, against a bar of 0.50 and 1.60 for predicting no change"}}, "known_limit": "Against 12 measured cases on GaN and SiC, ten of this method's conduction edges were within about 0.8 eV, as often high as low. MgO's was about 3 eV too low, and that of an oxide of Al and Ti 1.5 eV too high. So a change in the barrier for electrons between insulators was no better than predicting none.", "caveats": ["By our own rule, a cell is partly crystallised if its cations' strongest Bragg peak is over half a perfect crystal's. Glassy ones have 0.15 to 0.4 of it, and some lie between.", "The hybrid's gaps of these glasses can miss those of real films by about 2 eV either way. Silica's is 9.9 eV against a measured 8.9 (Afanas'ev and Stesmans, 2000), and MgO's barriers on GaN are 2.3 eV for holes and 0.1 for electrons, against a measured 1.2 and 2.8 (Supardan and colleagues, 2019)."], "quench_ps": 13.8, "partly_crystallised": false, "density_g_cm3": 4.519, "optical_permittivity_zz": 3.619, "gap_ev": {"r2scan": 2.67, "hse06": 3.682, "dielectric_dependent_pbe0": 4.655, "dielectric_dependent_pbe0_with_vibrations": 4.268}, "cations": {"Al": {"anions_around": 4.5, "median_bond_angstrom": 1.833}, "Ga": {"anions_around": 4.189, "median_bond_angstrom": 1.902}}, "largest_force_left_ev_angstrom": 0.034, "structure_from_learned_potential": {"lattice_angstrom": [[11.538, 0.0, 0.0], [0.0, 11.538, 0.0], [0.0, 0.0, 11.538]], "sites_fractional": [["Ga", 0.7964, 0.4556, 0.3461], ["N", 0.4765, 0.1098, 0.9275], ["O", 0.6599, 0.3316, 0.8515], ["O", 0.4027, 0.5498, 0.1739], ["Ga", 0.3109, 0.0885, 0.8998], ["Al", 0.8358, 0.9257, 0.8111], ["O", 0.0191, 0.5782, 0.0027], ["Ga", 0.391, 0.3498, 0.674], ["Ga", 0.228, 0.0933, 0.4701], ["Ga", 0.7705, 0.2759, 0.9614], ["Ga", 0.4928, 0.6114, 0.5623], ["O", 0.2695, 0.0758, 0.3145], ["O", 0.4792, 0.3132, 0.0398], ["O", 0.7823, 0.6043, 0.2926], ["Ga", 0.7288, 0.1456, 0.479], ["Ga", 0.9493, 0.8056, 0.9989], ["Ga", 0.4979, 0.1473, 0.569], ["O", 0.7097, 0.0862, 0.3323], ["Al", 0.3865, 0.9877, 0.2638], ["Ga", 0.7921, 0.7245, 0.1821], ["N", 0.1523, 0.795, 0.7219], ["Ga", 0.7612, 0.1944, 0.2235], ["O", 0.5516, 0.854, 0.9361], ["O", 0.2349, 0.998, 0.7891], ["O", 0.018, 0.901, 0.5626], ["O", 0.4633, 0.9147, 0.3775], ["O", 0.5213, 0.9843, 0.6011], ["Ga", 0.3249, 0.6158, 1.0], ["O", 0.4582, 0.5029, 0.4353], ["O", 0.2956, 0.5688, 0.7573], ["Ga", 0.9717, 0.2799, 0.4428], ["O", 0.4609, 0.2104, 0.7099], ["O", 0.7294, 0.8439, 0.7314], ["Ga", 0.1837, 0.5023, 0.659], ["O", 0.8357, 0.424, 0.9566], ["O", 0.9168, 0.4375, 0.4442], ["O", 0.08, 0.1081, 0.1226], ["O", 0.9121, 0.2296, 0.2881], ["O", 0.924, 0.0152, 0.7302], ["Al", 0.9525, 0.0414, 0.5847], ["Ga", 0.5316, 0.1717, 0.0878], ["O", 0.8823, 0.1627, 0.5159], ["N", 0.6152, 0.261, 0.5162], ["Ga", 0.7427, 0.4782, 0.8369], ["Ga", 0.401, 0.8571, 0.0044], ["Ga", 0.55, 0.8243, 0.2608], ["Ga", 0.654, 0.8816, 0.5947], ["Al", 0.069, 0.6225, 0.1346], ["Al", 0.1574, 0.9796, 0.097], ["Ga", 0.7503, 0.6757, 0.6841], ["O", 0.2916, 0.6719, 0.3432], ["O", 0.9262, 0.772, 0.8424], ["Ga", 0.1194, 0.361, 0.2408], ["O", 0.5509, 0.6828, 0.3301], ["O", 0.2678, 0.3117, 0.2025], ["O", 0.9069, 0.1811, 0.9622], ["Al", 0.1525, 0.6092, 0.3857], ["O", 0.1009, 0.5284, 0.2583], ["N", 0.4153, 0.8516, 0.1693], ["Ga", 0.5117, 0.2667, 0.8746], ["Al", 0.0577, 0.2205, 0.0033], ["O", 0.7503, 0.9821, 0.5153], ["N", 0.7797, 0.4872, 0.6776], ["O", 0.6938, 0.6317, 0.8341], ["O", 0.266, 0.4621, 0.004], ["Al", 0.6091, 0.6983, 0.949], ["Al", 0.7919, 0.9444, 0.3553], ["O", 0.2091, 0.68, 0.105], ["Al", 0.5744, 0.3755, 0.3838], ["Ga", 0.9294, 0.4711, 0.6138], ["N", 0.6934, 0.181, 0.0699], ["N", 0.64, 0.7097, 0.562], ["O", 0.1678, 0.5345, 0.5099], ["O", 0.3993, 0.375, 0.8416], ["Ga", 0.5856, 0.9992, 0.8826], ["O", 0.7048, 0.8565, 0.2491], ["Ga", 0.3773, 0.4022, 0.1232], ["O", 0.3658, 0.1885, 0.4795], ["Ga", 0.2284, 0.3602, 0.8814], ["Al", 0.951, 0.7828, 0.497], ["N", 0.9532, 0.9748, 0.3409], ["Ga", 0.28, 0.767, 0.2153], ["Ga", 0.6549, 0.4069, 0.6043], ["O", 0.4585, 0.1094, 0.2115], ["O", 0.6733, 0.4836, 0.4545], ["Ga", 0.1806, 0.8636, 0.8705], ["O", 0.1171, 0.2769, 0.3775], ["Al", 0.4255, 0.5896, 0.3166], ["Al", 0.1538, 0.9423, 0.6442], ["O", 0.7043, 0.3415, 0.2874], ["Al", 0.9699, 0.094, 0.2375], ["N", 0.5085, 0.4736, 0.6621], ["Al", 0.8105, 0.0628, 0.0107], ["O", 0.2942, 0.9891, 0.0292], ["O", 0.8212, 0.7937, 0.4177], ["O", 0.8508, 0.056, 0.1548], ["O", 0.2675, 0.9474, 0.5354], ["Ga", 0.0186, 0.8446, 0.2771], ["O", 0.4719, 0.3303, 0.2846], ["O", 0.0821, 0.901, 0.9886], ["Ga", 0.4094, 0.8772, 0.5285], ["O", 0.0542, 0.7283, 0.3934], ["O", 0.0625, 0.3444, 0.889], ["O", 0.6957, 0.6951, 0.0677], ["N", 0.9563, 0.7463, 0.1549], ["Ga", 0.0189, 0.7033, 0.7335], ["O", 0.0378, 0.5425, 0.7184], ["O", 0.1693, 0.8862, 0.2197], ["N", 0.2296, 0.3498, 0.7036], ["Al", 0.9881, 0.4367, 0.9833], ["O", 0.728, 0.0515, 0.8608], ["O", 0.9052, 0.6902, 0.613], ["Ga", 0.3076, 0.7291, 0.7363], ["O", 0.2114, 0.2051, 0.9423], ["Ga", 0.3597, 0.2216, 0.3056], ["O", 0.0008, 0.3289, 0.6066], ["N", 0.1119, 0.1012, 0.5882], ["Ga", 0.4551, 0.5281, 0.8111], ["O", 0.0334, 0.344, 0.1038], ["Ga", 0.1221, 0.2442, 0.6546], ["Ga", 0.6992, 0.6725, 0.4149], ["N", 0.3086, 0.7674, 0.9058], ["O", 0.8405, 0.9182, 0.9691], ["N", 0.4003, 0.7377, 0.6054], ["N", 0.4817, 0.6059, 0.9441]]}, "structure_after_r2scan": {"lattice_angstrom": [[11.466, -0.208, 0.114], [-0.208, 11.186, -0.121], [0.114, -0.121, 11.847]], "sites_fractional": [["Ga", 0.7984, 0.4529, 0.3476], ["N", 0.4768, 0.1074, 0.932], ["O", 0.666, 0.3269, 0.8608], ["O", 0.409, 0.5521, 0.1889], ["Ga", 0.3129, 0.0924, 0.901], ["Al", 0.8371, 0.9248, 0.8156], ["O", 0.0211, 0.5912, 0.9956], ["Ga", 0.3869, 0.3264, 0.6674], ["Ga", 0.24, 0.1119, 0.4958], ["Ga", 0.7676, 0.2744, 0.9728], ["Ga", 0.4933, 0.6059, 0.5691], ["O", 0.2721, 0.0942, 0.3442], ["O", 0.4842, 0.3212, 0.0412], ["O", 0.773, 0.5993, 0.2887], ["Ga", 0.7395, 0.1481, 0.4822], ["Ga", 0.9443, 0.7915, 0.9942], ["Ga", 0.5094, 0.1416, 0.5832], ["O", 0.7134, 0.0778, 0.343], ["Al", 0.3432, 0.9712, 0.2602], ["Ga", 0.7912, 0.7215, 0.1837], ["N", 0.1516, 0.8023, 0.7187], ["Ga", 0.7572, 0.1869, 0.2289], ["O", 0.5545, 0.8483, 0.9431], ["O", 0.2302, 0.0134, 0.7876], ["O", 0.0149, 0.8993, 0.5627], ["O", 0.4408, 0.915, 0.3674], ["O", 0.5297, 0.9759, 0.5871], ["Ga", 0.2985, 0.6271, 0.9491], ["O", 0.4624, 0.4877, 0.4445], ["O", 0.294, 0.5756, 0.7647], ["Ga", 0.9837, 0.2927, 0.4375], ["O", 0.4817, 0.205, 0.7242], ["O", 0.7301, 0.8406, 0.7326], ["Ga", 0.1812, 0.5019, 0.6599], ["O", 0.8391, 0.4276, 0.9574], ["O", 0.92, 0.4496, 0.4411], ["O", 0.0795, 0.1093, 0.1197], ["O", 0.9143, 0.2374, 0.2856], ["O", 0.9229, 0.0184, 0.7305], ["Al", 0.944, 0.0398, 0.5846], ["Ga", 0.5205, 0.1713, 0.0901], ["O", 0.8936, 0.1719, 0.5128], ["N", 0.6235, 0.2572, 0.5236], ["Ga", 0.7495, 0.4745, 0.8383], ["Ga", 0.3994, 0.8575, 0.0061], ["Ga", 0.545, 0.8309, 0.2653], ["Ga", 0.6624, 0.8782, 0.5968], ["Al", 0.0697, 0.6314, 0.1299], ["Al", 0.1556, 0.9767, 0.0909], ["Ga", 0.7438, 0.6689, 0.6888], ["O", 0.2969, 0.6602, 0.344], ["O", 0.9195, 0.7684, 0.8359], ["Ga", 0.1209, 0.372, 0.2254], ["O", 0.5475, 0.687, 0.3425], ["O", 0.2719, 0.3312, 0.1809], ["O", 0.9032, 0.1792, 0.9724], ["Al", 0.1521, 0.6104, 0.3867], ["O", 0.102, 0.5402, 0.251], ["N", 0.4187, 0.8382, 0.1636], ["Ga", 0.5146, 0.2648, 0.8754], ["Al", 0.0558, 0.2196, 0.0025], ["O", 0.77, 0.9848, 0.5268], ["N", 0.7824, 0.4885, 0.6821], ["O", 0.679, 0.6224, 0.8369], ["O", 0.2513, 0.4699, 0.9895], ["Al", 0.6043, 0.6907, 0.9575], ["Al", 0.7998, 0.9399, 0.3573], ["O", 0.2132, 0.6835, 0.0897], ["Al", 0.5746, 0.3607, 0.3963], ["Ga", 0.932, 0.4903, 0.6065], ["N", 0.6866, 0.1744, 0.0796], ["N", 0.642, 0.7049, 0.5665], ["O", 0.1577, 0.5523, 0.5189], ["O", 0.3964, 0.3657, 0.8442], ["Ga", 0.5871, 0.9973, 0.8907], ["O", 0.7055, 0.8523, 0.2553], ["Ga", 0.3756, 0.4276, 0.0866], ["O", 0.3694, 0.2095, 0.539], ["Ga", 0.226, 0.3556, 0.8719], ["Al", 0.9532, 0.7775, 0.4915], ["N", 0.9596, 0.9786, 0.338], ["Ga", 0.3256, 0.6999, 0.1923], ["Ga", 0.6556, 0.4078, 0.6082], ["O", 0.4158, 0.0965, 0.1862], ["O", 0.678, 0.4829, 0.4598], ["Ga", 0.1799, 0.8741, 0.8643], ["O", 0.1247, 0.3003, 0.3623], ["Al", 0.4304, 0.5767, 0.3347], ["Al", 0.1488, 0.9507, 0.6445], ["O", 0.7019, 0.3329, 0.2964], ["Al", 0.9706, 0.0982, 0.2355], ["N", 0.5057, 0.467, 0.6652], ["Al", 0.8074, 0.0561, 0.0194], ["O", 0.2894, 0.9844, 0.0184], ["O", 0.8208, 0.79, 0.4214], ["O", 0.8474, 0.0526, 0.1598], ["O", 0.2719, 0.9567, 0.5463], ["Ga", 0.0362, 0.8517, 0.2761], ["O", 0.4761, 0.3007, 0.3036], ["O", 0.0803, 0.8922, 0.9857], ["Ga", 0.4049, 0.875, 0.517], ["O", 0.0592, 0.7339, 0.388], ["O", 0.0567, 0.3363, 0.8798], ["O", 0.705, 0.6887, 0.0625], ["N", 0.9583, 0.7514, 0.1553], ["Ga", 0.0173, 0.7068, 0.7279], ["O", 0.0383, 0.5439, 0.7278], ["O", 0.1902, 0.9073, 0.2185], ["N", 0.2271, 0.3495, 0.7069], ["Al", 0.9928, 0.4418, 0.9721], ["O", 0.7318, 0.05, 0.8697], ["O", 0.9126, 0.6758, 0.6027], ["Ga", 0.3063, 0.7384, 0.7234], ["O", 0.2099, 0.207, 0.9468], ["Ga", 0.343, 0.2246, 0.2731], ["O", 0.0116, 0.3487, 0.5956], ["N", 0.1065, 0.1071, 0.5947], ["Ga", 0.4575, 0.5214, 0.8121], ["O", 0.0362, 0.3538, 0.0923], ["Ga", 0.1006, 0.2495, 0.6711], ["Ga", 0.6952, 0.6667, 0.4175], ["N", 0.3123, 0.7834, 0.8877], ["O", 0.841, 0.9117, 0.9702], ["N", 0.394, 0.7327, 0.5923], ["N", 0.4654, 0.5987, 0.9519]]}, "run_times": ["r²SCAN and HSE06 on the channel's crystal in our DFT code (4 atoms): 11 s on 16 vCPUs (Intel Xeon).", "melt, quench and vibrations of the glass with PET-MAD, 6 runs (125 atoms): 2,813 to 3,602 s each on 4 vCPUs (AMD EPYC).", "r²SCAN relaxation of the glass in our DFT code, 6 runs (125 atoms): 126 to 528 s each on 16 vCPUs (AMD EPYC, Intel Xeon).", "levels of the glass in our DFT code, once with HSE06 and twice with dielectric-dependent PBE0, 6 runs (125 atoms): 304 to 1,065 s each on 16 vCPUs (AMD EPYC, Intel Xeon).", "melt and quench of the insulator on the channel with PET-MAD, 10 runs (311 atoms): 1,189 to 2,128 s each on 16 vCPUs (AMD EPYC).", "r²SCAN relaxation of the stack in our DFT code, 10 runs (401 atoms): 389 to 1,259 s each on 16 vCPUs (AMD EPYC, Intel Xeon)."]}